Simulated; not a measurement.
{"formula": "Y4Mg", "space_group": "I4/mmm", "property": "relaxed structure and formation energy", "method": {"name": "r²SCAN", "program": "dft", "known_error": "On alloys and other crystals with few anions or none in our tests, it missed measured formation enthalpies by 0.05 eV per atom and volumes by 1.5% on average. Its competing phases and elements may have used any of our builds. Put on one zero, their energies agreed within 0.13 meV per atom in nine of ten, but about one magnetic run in fifty ended in another state."}, "notes": ["A learned potential took the relaxation's first steps, and DFT finished it. No distortion of lower symmetry was looked for, except any that an order of spins or orbitals brings, so the crystal may be unstable against one.", "The hull is built from a list of measured and predicted phases of these elements, in the same method. Most of those were relaxed by a learned potential and then loosely by DFT, which in a few left the potential's cell as it was.", "In our tests the cohesive energies of 22 transition metals missed by 0.4 eV per atom on average, and a compound carries its elements' errors in proportion.", "The states at the Fermi level are averaged over about 0.1 eV.", "A label such as Y1 counts that element's sites, in the structure's order.", "The formation energy is relative to hcp Y (ferromagnetic in r²SCAN, unlike the real metal; the moments lower that metal by about 40 meV per Y atom) and hcp Mg.", "Our list of phases has no other structure of this formula, so none was compared.", "r²SCAN can give a metal moments that are too large, or that the real one lacks, and can choose the wrong order."], "caution": "Some of these results are doubtful; see the notes after them.", "values": {"formation_energy_eV_per_atom": -0.018, "energy_above_hull_meV_per_atom": 27, "cohesive_energy_eV_per_atom": 3.66, "band_gap_eV": 0.0, "states_at_fermi_level_per_eV_per_atom": 0.86, "unenhanced_sommerfeld_coefficient_mJ_per_K2_per_mol_of_atoms": 2.04, "density_g_per_cm3": 4.05, "volume_Å3_per_atom": 31.18, "magnetic_order": "ferromagnetic", "kind_of_order_is_decided_in_this_method": false, "net_moment_μB_per_formula_unit": 1.2, "dimensions_of_bonding": 3, "is_polar": false, "nearest_neighbours_Å": {"Y–Mg": 3.33, "Y–Y": 3.54}, "neighbours": {"Y1": "12 Y (4 at 3.54, 4 at 3.55 and 4 at 3.75 Å) [cuboctahedron]", "Y2": "4 Mg at 3.33 Å and 8 Y (4 at 3.55 and 4 at 3.75 Å)", "Mg": "8 Y at 3.33 Å"}, "shortest_distances_of_other_pairs_Å": {"Mg–Mg": 3.75}, "lowest_mixture_of_other_formulas": [{"formula": "Y", "share_of_atoms": 0.6}, {"formula": "YMg", "space_group": "Pm-3m", "share_of_atoms": 0.4, "formation_energy_eV_per_atom": -0.112, "structure_is_from": "the Materials Project"}], "energy_above_that_mixture_meV_per_atom": 27}, "structure": {"cell": {"a": 3.747, "c": 22.206}, "sites": [["Y", "4e", 0, 0, 0.1972], ["Y", "4e", 0, 0, 0.4095], ["Mg", "2a", 0, 0, 0]], "relaxed_in": "r²SCAN", "before_relaxation": {"source": "a calculated one from the Alexandria database", "space_group": "I4/mmm", "cell": {"a": 3.619, "c": 23.366}, "sites": [["Y", "4e", 0, 0, 0.1965], ["Y", "4e", 0, 0, 0.4094], ["Mg", "2a", 0, 0, 0]]}}, "notes_on_the_results": {"notes": ["The relaxed crystal is itself among the listed phases, one built by analogy with a form of La₄Mg.", "The magnetic order is undecided, since the lowest states are too close to rank with confidence."]}, "run_times": {"relaxation_and_ground_state": ["The learned potential PET-MAD, first guess at the structure, which DFT may not use (5 atoms): 10 s on 4 vCPUs (AMD EPYC).", "r²SCAN single point, 10 runs: from 6 s (5 atoms, 288 k-points, light settings) to 33 s (10 atoms, 144 k-points, spin-polarised, light settings) on 4 vCPUs (AMD EPYC), summing to 3.2 min.", "r²SCAN single point, 4 runs (10 atoms, spin-polarised): from 19 s (196 k-points, light settings) to 28 s (400 k-points) on 16 vCPUs (AMD EPYC), summing to 91 s.", "r²SCAN relaxation, 2 runs (5 atoms, 256 k-points, spin-polarised): 18 s (2 steps) and 36 s (6 steps) on 4 vCPUs (AMD EPYC).", "r²SCAN relaxation, 3 runs (10 atoms, spin-polarised): from 13 s (128 k-points, 4 steps) to 27 s (144 k-points, 5 steps) on 16 vCPUs (AMD EPYC), summing to 65 s.", "r²SCAN single point, 2 runs (10 atoms, 144 k-points, spin-polarised, light settings): 49 to 70 s each on 4 vCPUs (AMD EPYC).", "r²SCAN single point with band energies (5 atoms, 800 k-points, bands at 152 k-points, spin-polarised): 13 s on 16 vCPUs (AMD EPYC).", "Together these used 70 vCPU-minutes."]}}